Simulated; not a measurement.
{"material": "amorphous In₆₅Zn₃₅ oxide", "family": "amorphous oxide semiconductors", "design": {"base": "Zn", "second": "In", "second_percent": 65, "third": null, "third_percent": 0, "fourth": null, "fourth_percent": 0}, "nominal_atomic_percent": {"In": 27.96, "O": 56.99, "Zn": 15.05}, "method": "The learned potential PET-MAD-S 1.6 cooled 6 melts of about 100 atoms (starting temperature 3100 to 3600 K) at 68 to 80 K/ps, with its pressure corrected to DFT's, to 45% of their starting temperature, and then to 300 K in a few ps. r²SCAN+rVV10 then relaxed each glass's atoms and volume at 0 K. Springs kept the hot anions from pairing. So fast a quench leaves more disorder than a real glass has, and the composition may really crystallise or unmix. VASP then calculated the cells in r²SCAN+rVV10 at one k-point, without spin. A learned potential proposes how the ions follow a strain or a field, and directions in which it slides are pinned. That can leave one cell's modulus a fifth too high. The moduli are Voigt's averages, an upper bound. Neighbours are counted within 1.32 times the cation's usual distance to its three nearest anions, and their means are over the cations. The mean bond length averages each kind of bond's median. The formation energy is from the elements' crystals and molecules, with no correction. The electrons' responses are plain r²SCAN's. The spectrum is of independent electrons on a finer mesh, with the empty bands raised by HSE06's shift. Tauc's line is fitted where α is 30,000 to 200,000 per cm, and no gap is given where it ends well below the cells' lowest transitions. The index is at 633 nm, from ε∞ in a finite field, with that spectrum's dispersion.", "check_against_measurements": {"summary": "Against measurements on dense films and bulk glasses of oxides and oxynitrides, this method's mean error, and its root-mean-square error in a change, were: density 1% low and 5% (45 cases); Young's modulus 18% low and 21% (29 cases); index 1% high and 3% (34 cases); dielectric constant κ 3% low and 37% (76 cases); Tauc gap 13% low and 23% (31 cases, and 1 with no value). Over amorphous materials of all sorts, they were 1% high and 2% for 50 bond lengths, and 1% high and 13% for 53 coordination numbers. No formation energy or thermal conductivity was compared.", "properties": {"density": {"bar": "met", "least_change_taken_as_resolved": "12%"}, "Young's modulus": {"bar": "missed, with an error in a change of 21% (23% among films), against a bar of 11% and 64% for predicting no change", "least_change_taken_as_resolved": "26%"}, "refractive index": {"bar": "missed, with an error in a change of 4.1% among films, against a bar of 3.5% and 19% for predicting no change", "least_change_taken_as_resolved": "7%"}, "dielectric constant κ": {"bar": "missed, with an error in a change of 37% (45% among films), against a bar of 15% and 90% for predicting no change", "least_change_taken_as_resolved": "57%"}, "mean bond length": {"bar": "missed, with an error in a change of 2.7% among films, against a bar of 2% and 22% for predicting no change", "least_change_taken_as_resolved": "4%"}, "mean coordination number": {"bar": "missed, with an error in a change of 13% (15% among films), against a bar of 10% and 69% for predicting no change", "least_change_taken_as_resolved": "17%"}}}, "density_g_per_cm3": {"mean": 6.551, "standard_error": 0.047, "cells": 6}, "youngs_modulus_gpa": {"mean": 99.627, "standard_error": 4.775, "cells": 6}, "static_dielectric_constant": {"mean": 15.746, "standard_error": 1.016, "cells": 4}, "mean_coordination": {"mean": 5.143, "standard_error": 0.055, "cells": 6}, "mean_bond_length_angstrom": {"mean": 2.111, "standard_error": 0.004, "cells": 6}, "formation_energy_ev_per_atom": {"mean": -1.699, "standard_error": 0.007, "cells": 6}, "neighbours": {"In": {"O": {"number": 5.565, "median_distance_angstrom": 2.158}}, "O": {"In": {"number": 2.734, "median_distance_angstrom": 2.158}, "Zn": {"number": 1.146, "median_distance_angstrom": 2.0}}, "Zn": {"O": {"number": 4.356, "median_distance_angstrom": 2.0}}}, "run_times": ["melt and quench on the learned potential PET-MAD-S 1.6 (with VASP's single points, to correct its pressure), 6 runs (100 atoms): 2,200 to 4,338 s each on 16 vCPUs (AMD EPYC, Intel Xeon).", "r²SCAN+rVV10 relaxation in VASP, 6 runs (100 atoms): 982 to 3,265 s each on 16 vCPUs (AMD EPYC).", "r²SCAN response to a field in VASP, 4 runs (100 atoms): 1,736 to 3,561 s each on 16 vCPUs (AMD EPYC, Intel Xeon).", "r²SCAN+rVV10 force constants in VASP, 4 runs (100 atoms): 1,968 to 4,486 s each on 16 vCPUs (AMD EPYC, Intel Xeon).", "r²SCAN+rVV10 elastic constants in VASP, 6 runs (100 atoms): 2,785 to 10,595 s each on 16 vCPUs (AMD EPYC).", "HSE06 levels in VASP, 4 runs (100 atoms): 275 to 428 s each on 16 vCPUs (AMD EPYC, Intel Xeon).", "r²SCAN optical spectrum in VASP, 4 runs (100 atoms): 1,401 to 2,256 s each on 16 vCPUs (AMD EPYC)."]}